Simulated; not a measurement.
{"what": "The passage of one Bi atom through graphene with a Stone–Wales defect.", "series": ["Metals through graphene with a Stone–Wales defect (the metal changes)", "Bi through openings in graphene (the opening changes)", "Bi through sheets with a Stone–Wales defect (the sheet changes)"], "method": "Plane-wave PAW DFT in our DFT code, with a smooth cutoff about 390 eV, Gaussian smearing of 0.05 eV, a dipole correction and a search for lower electronic states at each minimum and top. Structures, and every value that names no other method, are from r²SCAN+rVV10 on a shifted 2×2 k-mesh, at its own lattice constant. The values of HSE06+rVV10, rev-vdW-DF2, RPBE are single points at those structures, and not their own minima or saddles. HSE06's rVV10 has our DFT code's own fitted damping. RPBE has no dispersion. Each value under energies includes the change that r²SCAN+rVV10 gave on a shifted 4×4 k-mesh. The periodic cell is neutral, with one guest, and the sheet free-standing, with no substrate, metal film or field. Energies are static, with no zero-point or thermal terms, and with collinear spin and no spin–orbit coupling.", "search": "The learned potential PET-MAD-S 1.6 proposed the structures: it dropped the atom on up to ten spots of each face (or of one, where they're alike) and put it at 16 random places in the sheet, all within 2.5 Å of the defect's middle, and relaxed 11 ways through, of which 1 had its minima relaxed in DFT. The minima and tops given here were then relaxed in r²SCAN+rVV10, with every atom free and the cell fixed, the tops by a climbing elastic band. The atom was also dropped into the widest channel in r²SCAN+rVV10 itself. The path is the lowest over all those hops, which may be joined through copies by symmetry. Hops that looked far lower than the highest weren't climbed. No path was tried on which the atom stays behind in place of one of the sheet's, so a lower route may exist.", "lab_check": "The barriers are unchecked, as we found no measured one for a metal's passage through a known opening. Against related measurements, mostly on supported sheets or bulk crystals, r²SCAN+rVV10 missed two of our marks. Taking a top under the free atom's energy plus 0.3 eV as passable, it gave 4 of 5 reported outcomes (3 of them inferred with DFT's help), but not the only one that was blocked, Au at bilayer silica. For K on graphene it gave a binding 46% (0.46 eV) stronger, and a height just over 7% lower, than those on graphite, against marks of 25% and 7%. It met our marks on 6 bond lengths in graphene's holes (1.2% off on average; 4 are EXAFS fits of N-doped carbon powders) and on adatoms' sites and magnetism (5 of 6 right, but not Co's site).", "known_errors": "The search can miss a lower path or minimum. A second one, with other random starts and twice the effort, moved 5 of 58 random cases' barriers by over 0.1 eV: one down by 0.4 eV (53%), and four up by 8 to 14%. Another learned potential led DFT to a barrier over 0.1 eV lower in 2 of 27 (by 4 to 5%), and to such a deeper minimum in 1 of 28 (by 7% of its binding). Cells about twice as large moved 10 barriers by 0.05 eV on average (1.5% of their mean, but 45% of the smallest), and their binding energies by up to 7%, though the cases that depend most on the k-mesh weren't among them. In 4 cases VASP, on the same structures, differed by up to 0.02 eV in the barrier (at most 8%) and up to 0.13 eV in the binding energy (29% of that one).", "definitions": "A minimum counts if the guest has pulled none of the sheet's atoms from its place and lies within 3.3 Å of the defect's axis, or else only where no other was found. A landing is the lowest such one that an atom dropped from that side relaxed into, which can lie within the sheet, or at which the proposed paths stopped at over 0.5 Å from the middle on that side, if the way from there has the same top. A barrier is the path's top over that landing, so it leaves out the energy to get away again afterwards. The binding energy is the free atom's and the empty sheet's, less that of the deepest minimum that counts, which needn't lie on the path. A height is over the sheet's middle plane, as that lies about the atom. The solid metal is rhombohedral Bi.", "empty_sheet": {"cell": "C72", "unstrained_lattice_constant_A": 2.455, "faces_are_alike": true, "widest_straight_channel_radius_to_the_nuclei_A": 1.5, "buckling_A": 1.22, "cell_moment_muB": {"r²SCAN+rVV10": 0.0, "HSE06+rVV10": 0.0, "rev-vdW-DF2": 0.0, "RPBE": 0.0}, "work_function_of_the_upper_face_eV": 4.31, "about": "This is the lowest form that was found from starts near the plain cut. One whose atoms have hopped to other sites could be lower.", "largest_move_as_the_opening_relaxed_A": 0.65}, "free_atom_moment_muB": {"r²SCAN+rVV10": 3.0, "HSE06+rVV10": 3.0, "rev-vdW-DF2": 3.0, "RPBE": 3.0}, "energies": {"barrier_from_above_eV": {"r²SCAN+rVV10": 8.54, "HSE06+rVV10": 8.83, "rev-vdW-DF2": 8.3, "RPBE": 8.28}, "binding_energy_eV": {"r²SCAN+rVV10": 0.15, "HSE06+rVV10": 0.32, "rev-vdW-DF2": 0.44, "RPBE": -0.23}, "top_over_the_free_atom_eV": {"r²SCAN+rVV10": 8.39, "HSE06+rVV10": 8.51, "rev-vdW-DF2": 7.86, "RPBE": 8.51}, "deepest_minimum_over_the_solid_metal_eV": {"r²SCAN+rVV10": 2.4}, "top_over_the_solid_metal_eV": {"r²SCAN+rVV10": 10.94}, "deepest_minimum_over_an_adatom_on_the_perfect_sheet_eV": {"r²SCAN+rVV10": 0.03, "HSE06+rVV10": -0.12, "rev-vdW-DF2": -0.26, "RPBE": 0.11}, "top_over_an_adatom_on_the_perfect_sheet_eV": {"r²SCAN+rVV10": 8.57, "HSE06+rVV10": 8.71, "rev-vdW-DF2": 8.04, "RPBE": 8.39}}, "agreement": {"barrier_from_above": "The 4 functionals span 0.55 eV (6% of r²SCAN+rVV10's value), and agree on the sign.", "binding_energy": "The 4 functionals span 0.67 eV (447% of r²SCAN+rVV10's value), and differ in sign.", "top_over_the_free_atom": "The 4 functionals span 0.65 eV (8% of r²SCAN+rVV10's value), and agree on the sign."}, "rates": {"about": "log₁₀ of the passages a second of an atom at the upper landing, by Arrhenius's law with an assumed, and not calculated, attempt frequency of 10¹³ per second. It leaves out getting away on the far side, and the atom's leaving by easier ways.", "at_100_C": {"r²SCAN+rVV10": -102.3, "HSE06+rVV10": -106.3, "rev-vdW-DF2": -99.1, "RPBE": -98.8, "spread_in_decades": 7.4}, "at_400_C": {"r²SCAN+rVV10": -50.9, "HSE06+rVV10": -53.1, "rev-vdW-DF2": -49.1, "RPBE": -49.0, "spread_in_decades": 4.1}}, "landing_from_above": {"height_A": 2.53, "nearest_neighbours_A": {"C": [2.39, 2.42]}, "guest_hirshfeld_moment_muB": 0.98, "guest_bader_charge_e": 0.45, "largest_move_of_a_sheet_atom_A": 0.69, "cell_moment_muB": {"r²SCAN+rVV10": 1.0, "HSE06+rVV10": 1.0, "rev-vdW-DF2": 1.0, "RPBE": 1.0}, "work_function_of_the_upper_face_eV": 3.99}, "top_of_the_path": {"height_A": 0.03, "nearest_neighbours_A": {"C": [2.09, 2.1, 2.12, 2.22]}, "guest_hirshfeld_moment_muB": 0.33, "guest_bader_charge_e": 1.37, "sheet_bonds_opened": ["C–C from 1.47 to 3.09 Å", "C–C from 1.45 to 3.44 Å"], "largest_move_of_a_sheet_atom_A": 2.66, "cell_moment_muB": {"r²SCAN+rVV10": 1.0, "HSE06+rVV10": 1.0, "rev-vdW-DF2": 1.0, "RPBE": 1.0}, "work_function_of_the_upper_face_eV": 4.39, "energy_of_bending_the_sheet_alone_eV": 11.39}, "path": {"about": "From above to below, in r²SCAN+rVV10, without the finer mesh. Energies count from the landing from above, and the images' include the smearing's entropy.", "steps": [{"minimum_eV": 0.0, "height_A": 2.53, "nearest_neighbours_A": {"C": [2.39, 2.42]}}, {"hop": "climbed", "top_eV": 8.55, "images_height_A": [2.53, 2.54, 1.93, 0.03, -1.74, -2.45, -2.6, -2.56, -2.53], "images_eV": [0.0, 0.0, 4.99, 8.55, 4.69, 1.94, 0.53, 0.14, 0.0], "images_cell_moment_muB": [1.0, 1.0, 1.0, 1.0, 1.0, 1.0, 1.0, 1.0, 1.0]}, {"minimum_eV": 0.0, "height_A": -2.53, "nearest_neighbours_A": {"C": [2.39, 2.42]}}], "crosses_this_far_from_the_axis_A": 1.3}, "structures": {"about": "Cartesian positions in Å, from r²SCAN+rVV10, of the guest and of 24 of the sheet's atoms about its way.", "cell": [[14.728, 0.0, 0.0], [-7.364, 12.755, 0.0], [0.0, 0.0, 14.0]], "empty": ["C -0.31 -0.54 -0.22", "C 0.31 0.54 0.22", "C -1.68 2.41 0.21", "C -0.36 1.84 0.38", "C -1.77 3.87 0.25", "C 0.36 -1.84 -0.38", "C 1.68 -2.41 -0.21", "C 1.77 0.61 0.38", "C 2.93 -0.25 0.21", "C 0.72 2.67 0.61", "C 1.95 1.96 0.61", "C -0.59 4.66 0.37", "C 0.66 4.04 0.56", "C 2.92 -1.69 0.00", "C 3.17 2.60 0.56", "C -4.24 -0.40 -0.25", "C -3.17 -2.60 -0.55", "C -2.93 0.25 -0.21", "C -1.77 -0.61 -0.38", "C -4.18 2.41 0.00", "C -2.92 1.69 0.00", "C -0.66 -4.04 -0.55", "C -1.95 -1.96 -0.61", "C -0.72 -2.67 -0.61"], "landing_from_above": ["Bi -0.24 -0.42 2.87", "C -0.36 -0.62 0.46", "C 0.32 0.55 0.76", "C -1.69 2.42 0.41", "C -0.36 1.86 0.58", "C -1.77 3.87 0.27", "C 0.34 -1.87 0.11", "C 1.68 -2.43 0.15", "C 1.79 0.62 0.58", "C 2.94 -0.25 0.41", "C 0.74 2.69 0.42", "C 1.96 1.98 0.42", "C -0.59 4.66 0.17", "C 0.67 4.04 0.19", "C 2.92 -1.70 0.29", "C 3.17 2.60 0.19", "C -4.24 -0.41 -0.03", "C -3.16 -2.57 -0.48", "C -2.95 0.24 0.15", "C -1.79 -0.64 0.11", "C -4.18 2.41 0.18", "C -2.93 1.68 0.29", "C -0.64 -4.02 -0.48", "C -1.94 -1.94 -0.33", "C -0.71 -2.65 -0.33"], "top_of_the_path": ["Bi -0.89 0.91 -0.58", "C 0.25 -0.75 -1.51", "C 1.05 0.31 -2.00", "C -2.08 2.49 0.13", "C 0.32 1.62 -2.18", "C -1.91 3.86 -0.11", "C 0.48 -1.85 -0.68", "C 1.79 -2.47 -0.51", "C 2.28 0.59 -1.37", "C 3.19 -0.30 -0.73", "C 1.00 2.59 -1.37", "C 2.25 1.96 -1.06", "C -0.64 4.52 -0.43", "C 0.66 3.88 -0.74", "C 3.05 -1.74 -0.56", "C 3.24 2.58 -0.36", "C -4.43 -0.38 0.75", "C -3.16 -2.51 0.46", "C -3.21 0.32 0.71", "C -2.07 -0.43 0.50", "C -4.40 2.51 0.65", "C -3.20 1.80 0.59", "C -0.67 -3.87 0.12", "C -1.94 -1.79 0.29", "C -0.70 -2.47 -0.08"]}, "run_times": ["relaxation with r²SCAN+rVV10 in our DFT code (2 atoms): 4 s on 8 vCPUs (AMD EPYC).", "starting structures, relaxed by the learned potential PET-MAD-S 1.6 (72 atoms): 119 s on 4 vCPUs (AMD EPYC).", "r²SCAN+rVV10 relaxations in our DFT code, with searches for lower electronic states, 12 runs (72 to 73 atoms): 77 to 177 s each on 16 vCPUs (AMD EPYC).", "a search for resting places and paths, by the learned potential PET-MAD-S 1.6 (73 atoms): 1,052 s on 8 vCPUs (AMD EPYC).", "r²SCAN+rVV10 climbing elastic band in our DFT code, with a search for lower electronic states at its top (73 atoms): 996 s on 16 vCPUs (AMD EPYC).", "single points in our DFT code, with searches for lower electronic states, by r²SCAN+rVV10, rev-vdW-DF2, RPBE, 4 runs (1 to 73 atoms): 38 to 239 s each on 16 vCPUs (AMD EPYC).", "HSE06+rVV10 single point in our DFT code, started from r²SCAN+rVV10's, with searches for lower electronic states, 4 runs (1 to 73 atoms): 12 to 31 s each on one H200.", "single points in our DFT code, with searches for lower electronic states, by r²SCAN+rVV10 (72 atoms): 132 s on 16 vCPUs (AMD EPYC).", "r²SCAN+rVV10 relaxation of the solid metal in our DFT code (2 atoms): 11 s on 8 vCPUs (AMD EPYC)."]}